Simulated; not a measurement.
{"formula": "C18H10F2N2O", "space_group": "P-1", "property": "effective masses", "method": {"name": "r²SCAN+rVV10 without spin–orbit coupling or phonons, as the bare bands' conductivity masses, averaged over each edge's carriers at 300 K", "program": "The DFT code and BoltzTraP2 26.3.1"}, "notes": ["A carrier's mass is the harmonic mean over directions.", "The distance to the next band is the least at one k-point, among the states within 0.1 eV of the edge.", "Coordinates of k are in the reciprocal axes of the conventional cell.", "The remaining notes are on the crystal's structure and ground state.", "In a crystal of molecules, the gap in r²SCAN+rVV10 was typically 35 to 45% narrower than by G₀W₀ in our tests."], "caution": "Some of these results are doubtful; see the notes after them.", "values": {"electron_mass_mₑ": 6.0, "electron_masses_by_direction_mₑ": {"at 16° from [111]": 3.1, "at 16° from c": 7.1, "at 20° from [1−10]": 28}, "electron_density_of_states_mass_mₑ": 7.2, "effective_density_of_conduction_states_at_300_K_per_cm3": 4.9e+20, "conduction_bottom_at": "zone-boundary point k = (0.5, 0, 0)", "distance_to_the_next_conduction_band_eV": 0.06, "hole_mass_mₑ": 11, "hole_masses_by_direction_mₑ": {"at 15° from [011]": 5.2, "at 26° from [1−10]": 20, "at 7° from [11−1]": 46}, "hole_density_of_states_mass_mₑ": 13, "effective_density_of_valence_states_at_300_K_per_cm3": 1.1e+21, "valence_top_at": "near k = (−0.17, 0.52, 0.04)", "distance_to_the_next_valence_band_eV": 0.0}, "structure": {"cell": {"a": 7.546, "b": 9.427, "c": 10.085, "alpha": 105.23, "beta": 103.58, "gamma": 96.65}, "sites": [["C", "2i", 0.0109, 0.2885, 0.3136], ["C", "2i", 0.0215, 0.7485, 0.1421], ["C", "2i", 0.0494, 0.754, 0.2845], ["C", "2i", 0.0614, 0.8817, 0.1105], ["C", "2i", 0.1194, 0.8912, 0.3892], ["C", "2i", 0.1564, 0.0188, 0.3475], ["C", "2i", 0.179, 0.2985, 0.4248], ["C", "2i", 0.2107, 0.6797, 0.8433], ["C", "2i", 0.2362, 0.1686, 0.4519], ["C", "2i", 0.2736, 0.4383, 0.517], ["C", "2i", 0.2818, 0.792, 0.7926], ["C", "2i", 0.3279, 0.6361, 0.948], ["C", "2i", 0.3807, 0.19, 0.5742], ["C", "2i", 0.4231, 0.4565, 0.6337], ["C", "2i", 0.4189, 0.1844, 0.0616], ["C", "2i", 0.4654, 0.8618, 0.8352], ["C", "2i", 0.477, 0.3298, 0.6625], ["C", "2i", 0.4864, 0.2935, 0.0053], ["H", "2i", 0.0203, 0.6524, 0.3132], ["H", "2i", 0.0295, 0.3557, 0.944], ["H", "2i", 0.0398, 0.8815, 0], ["H", "2i", 0.1445, 0.8991, 0.501], ["H", "2i", 0.2767, 0.5505, 0.9906], ["H", "2i", 0.2731, 0.1338, 0.0244], ["H", "2i", 0.3909, 0.3235, 0.9232], ["H", "2i", 0.406, 0.6628, 0.2485], ["H", "2i", 0.4938, 0.568, 0.7006], ["H", "2i", 0.4831, 0.0533, 0.2078], ["O", "2i", 0.1392, 0.8132, 0.6928], ["N", "2i", 0.023, 0.6303, 0.7719], ["N", "2i", 0.1256, 0.0142, 0.2096], ["F", "2i", 0.216, 0.562, 0.4949], ["F", "2i", 0.4359, 0.0703, 0.6085]], "relaxed_in": "r²SCAN+rVV10", "starting_structure": "a measured one from the Crystallography Open Database"}, "ground_state": {"method": "r²SCAN+rVV10", "program": "dft", "energy_above_hull_meV_per_atom": 324, "magnetic_order": "none"}, "notes_on_the_results": {"notes": ["HSE06 puts the conduction bottom at zone-boundary point k = (0, 0.5, 0), so the electrons' masses may differ from these.", "HSE06 puts the valence top at zone-boundary point k = (0, 0.5, 0), so the holes' masses may differ from these.", "The remaining notes are on the crystal's structure and ground state.", "Its volume ends 7% smaller than in the measured structure from which it began. The calculation leaves out thermal and zero-point expansion."], "on_the_method": {"known_error": "We have no test on crystals of molecules or on bands as narrow as its electrons' and holes', whose masses depend strongly on the functional, and whose real carriers often hop as small polarons."}}, "run_times": {"this_property": ["r²SCAN+rVV10 single point with band energies, 6 runs (66 atoms, 18 k-points): from 15 s (bands at 1 k-point) to 1.7 min (bands at 320 k-points) on 16 vCPUs, summing to 4.8 min.", "BoltzTraP2, band interpolation and Boltzmann transport (66 atoms, 8 bands, 343 irreducible k-points): 7 s on 4 vCPUs (AMD EPYC).", "Together these used 77 vCPU-minutes."]}}